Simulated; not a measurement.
{"formula": "Ti3Fe5", "space_group": "P4/mmm", "property": "relaxed structure and formation energy", "method": {"name": "r²SCAN", "program": "dft", "known_error": "On magnetic metals in our tests, it missed measured formation enthalpies by 0.08 eV per atom and volumes by 2% on average. Its competing phases and elements may have used any of our builds. Put on one zero, their energies agreed within 0.13 meV per atom in nine of ten, but about one magnetic run in fifty ended in another state."}, "notes": ["A learned potential took the relaxation's first steps, and DFT finished it. No distortion of lower symmetry was looked for, except any that an order of spins or orbitals brings, so the crystal may be unstable against one.", "The hull is built from a list of measured and predicted phases of these elements, in the same method. Most of those were relaxed by a learned potential and then loosely by DFT, which in a few left the potential's cell as it was.", "In our tests the cohesive energies of 22 transition metals missed by 0.4 eV per atom on average, and a compound carries its elements' errors in proportion.", "The states at the Fermi level are averaged over about 0.1 eV.", "A label such as Ti1 counts that element's sites, in the structure's order.", "The formation energy is relative to ω-Ti (lower in r²SCAN than its usual form) and ferromagnetic bcc Fe.", "Our list of phases has no other structure of this formula, so none was compared.", "r²SCAN puts the magnetic metals Cr, Fe and Co too low in energy beside many of their compounds, so one that has been made can seem unstable, most of all where that element is among its competing phases. In our tests, the formation energies of CoSb, Co₂P, Zr₂Co, HfCo₂, FeGe, FeSi and Cr₃Si lay about 0.1 to 0.2 eV per atom above measured ones, but those of Pt's alloys with Cr or Fe (CrPt₃, FePt, FePt₃ and Fe₃Pt) lay about as far below.", "r²SCAN can give a metal moments that are too large, or that the real one lacks, and can choose the wrong order."], "values": {"formation_energy_eV_per_atom": -0.145, "energy_above_hull_meV_per_atom": 76, "cohesive_energy_eV_per_atom": 4.82, "band_gap_eV": 0.0, "states_at_fermi_level_per_eV_per_atom": 0.76, "unenhanced_sommerfeld_coefficient_mJ_per_K2_per_mol_of_atoms": 1.8, "density_g_per_cm3": 6.67, "volume_Å3_per_atom": 13.16, "magnetic_order": "ferrimagnetic", "kind_of_order_is_decided_in_this_method": true, "net_moment_μB_per_formula_unit": 7.5, "dimensions_of_bonding": 3, "is_polar": false, "nearest_neighbours_Å": {"Fe–Fe": 2.49, "Ti–Fe": 2.58}, "neighbours": {"Ti1": "10 Fe (8 at 2.61 and 2 at 2.85 Å) and 4 Ti at 2.99 Å", "Ti2": "9 Fe (4 at 2.58, 4 at 2.63 and 1 at 2.88 Å) and 5 Ti (1 at 2.94 and 4 at 2.99 Å)", "Fe1": "8 Ti at 2.58 Å and 6 Fe (4 at 2.99 and 2 at 3.03 Å)", "Fe2": "9 Fe (4 at 2.49, 4 at 2.99 and 1 at 3.03 Å) and 5 Ti (4 at 2.63 and 1 at 2.85 Å)", "Fe3": "4 Fe at 2.49 Å and 5 Ti (4 at 2.61 and 1 at 2.88 Å)"}, "lowest_mixture_of_other_formulas": [{"formula": "TiFe2", "space_group": "Fd-3m", "share_of_atoms": 0.75, "formation_energy_eV_per_atom": -0.218, "structure_is_by_analogy": true}, {"formula": "TiFe", "space_group": "Pm-3m", "share_of_atoms": 0.25, "formation_energy_eV_per_atom": -0.228, "structure_is_from": "the Materials Project"}], "energy_above_that_mixture_meV_per_atom": 76}, "structure": {"cell": {"a": 2.991, "c": 11.766}, "sites": [["Ti", "1a", 0, 0, 0], ["Ti", "2h", 0.5, 0.5, 0.3751], ["Fe", "1b", 0, 0, 0.5], ["Fe", "2g", 0, 0, 0.2421], ["Fe", "2h", 0.5, 0.5, 0.1301]], "relaxed_in": "r²SCAN", "before_relaxation": {"source": "a calculated one from the Alexandria database", "space_group": "P4/mmm", "cell": {"a": 2.955, "c": 11.719}, "sites": [["Ti", "1a", 0, 0, 0], ["Ti", "2h", 0.5, 0.5, 0.3735], ["Fe", "1b", 0, 0, 0.5], ["Fe", "2g", 0, 0, 0.2454], ["Fe", "2h", 0.5, 0.5, 0.129]]}}, "notes_on_the_results": {"notes": ["The TiFe₂ in the mixture lies 7 meV per atom below a measured form, which is in space group P6_3/mmc (COD 1539904)."]}, "run_times": {"relaxation_and_ground_state": ["The learned potential PET-OMat, first guess at the structure, which DFT may not use (8 atoms): 16 s on 4 vCPUs (AMD EPYC).", "r²SCAN single point, 3 runs (8 atoms, spin-polarised): from 57 s (256 k-points, light settings) to 2.3 min (98 k-points) on 4 vCPUs (Intel Xeon), summing to 5.2 min.", "r²SCAN relaxation, 4 runs (spin-polarised): from 10 s (8 atoms, 392 k-points, 6 steps) to 2.7 min (16 atoms, 576 k-points, 7 steps) on 16 vCPUs, summing to 4.8 min.", "r²SCAN single point, 20 runs: from 10 s (8 atoms, 288 k-points, light settings) to 78 s (16 atoms, 144 k-points, spin-polarised, light settings) on 4 vCPUs (Intel Xeon), summing to 13 min.", "r²SCAN single point, 15 runs (spin-polarised): from 7 s to 31 s (both of those: 16 atoms, 144 k-points, light settings) on 16 vCPUs, summing to 4.5 min.", "r²SCAN single point with band energies (8 atoms, 1,152 k-points, bands at 207 k-points, spin-polarised): 12 s on 16 vCPUs (AMD EPYC).", "Together these used 3.8 vCPU-hours."]}}